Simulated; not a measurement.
{"formula": "NaSrVO4", "space_group": "P2_1/c", "property": "effective masses", "method": {"name": "r²SCAN without spin–orbit coupling or phonons, as the bare bands' conductivity masses, averaged over each edge's carriers at 300 K", "program": "The DFT code and BoltzTraP2 26.3.1"}, "notes": ["A carrier's mass is the harmonic mean over directions.", "The distance to the next band is the least at one k-point, among the states within 0.1 eV of the edge.", "Coordinates of k are in the reciprocal axes of the conventional cell.", "The remaining notes are on the crystal's structure and ground state.", "In a chromate or an alkali metal's vanadate, the gap in r²SCAN can be too wide, as four were by 15 to 23% in our tests."], "caution": "Some of these results are doubtful; see the notes after them.", "values": {"electron_mass_mₑ": 14, "electron_masses_by_direction_mₑ": {"along a": 7.6, "along b": 22, "normal to the ab plane": 30}, "electron_density_of_states_mass_mₑ": 19, "effective_density_of_conduction_states_at_300_K_per_cm3": 2e+21, "conduction_bottom_at": "near k = (0, 0.29, 0)", "distance_to_the_next_conduction_band_eV": 0.0, "hole_mass_mₑ": 4.3, "hole_masses_by_direction_mₑ": {"at 16° from the normal to the bc plane": 2.5, "along b": 4.2, "at 16° from c": 15}, "hole_density_of_states_mass_mₑ": 4.4, "effective_density_of_valence_states_at_300_K_per_cm3": 2.3e+20, "valence_top_at": "zone-boundary point k = (0.5, 0, 0)", "distance_to_the_next_valence_band_eV": 0.03}, "structure": {"cell": {"a": 5.709, "b": 7.198, "c": 10.891, "beta": 116.76}, "sites": [["Na", "4e", 0.2073, 0.1715, 0.4255], ["Sr", "4e", 0.4844, 0.0053, 0.2023], ["V", "4e", 0.1503, 0.7288, 0.4204], ["O", "4e", 0.1739, 0.2429, 0.6965], ["O", "4e", 0.2171, 0.6896, 0.0807], ["O", "4e", 0.2232, 0.0008, 0.936], ["O", "4e", 0.3606, 0.6636, 0.8699]], "relaxed_in": "r²SCAN", "starting_structure": "a calculated one from the Open Quantum Materials Database"}, "ground_state": {"method": "r²SCAN", "program": "dft", "energy_above_hull_meV_per_atom": 0, "magnetic_order": "none"}, "notes_on_the_results": {"on_the_method": {"known_error": "We have no test on bands as narrow as its electrons' and holes', whose masses depend strongly on the functional, and whose real carriers often hop as small polarons."}}, "run_times": {"this_property": ["r²SCAN single point with band energies, 5 runs (28 atoms, 24 k-points): from 28 s (bands at 290 k-points) to 78 s (bands at 320 k-points) on 16 vCPUs (Intel Xeon), summing to 4.1 min.", "r²SCAN single point with band energies, 2 runs (28 atoms, 24 k-points): 10 s (bands at 1 k-point) and 26 s (bands at 5 k-points) on 4 vCPUs (Intel Xeon).", "BoltzTraP2, band interpolation and Boltzmann transport (28 atoms, 16 bands, 387 irreducible k-points): 25 s on 4 vCPUs (AMD EPYC).", "Together these used 70 vCPU-minutes."]}}